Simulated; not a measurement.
{"series": "Capture at the levels of Mg_Hf in polar orthorhombic HfO₂", "what_changes": "the charge", "about": "These values are gathered from the members' own records, and the series may have further members that aren't given here. A pair of members is compared in the methods that have both. The methods disagree on it if two put it in opposite orders, each by more than any stated margin, and it's otherwise too close to tell if one is within that margin. Signs are counted likewise. A percentage is null where the mean size is within the margin. Agreement between methods doesn't show that they're right.", "quantities": [{"quantity": "the level above the valence band, in eV", "methods_and_checks": ["DFT, in supercells of 120 to 224 sites, with the screened hybrid HSE06, r²SCAN with 1/ε∞ of exact exchange (DD-r²SCAN), the middle-range hybrid HISS and plain r²SCAN. Each has its own band edges and its own curves, along the line between the two charges' minima. A small v is a vacancy. HSE06's levels passed their lab check, missing 55 measured ones, mostly in Si, Ge and GaN, by 0.13 eV on average (10% of the gap), while HISS's and r²SCAN's failed it. HSE06's differences within a host missed by 0.14 eV, nearly their own mean size, its only three in oxides were about 0.4 eV too shallow, and no gate oxide or silicon nitride was checked."], "members": [{"member": "(0/-1)", "note": "-1 is never the stable charge. Its own record has further notes. Its 0 is a form that was reached from a neighbouring charge, 0.53 eV (9% of the gap) under the search's, and other members may have such a form uncounted.", "HSE06": 1.7, "DD-r²SCAN": 1.84, "HISS": 2.2, "r²SCAN": 0.65}, {"member": "(-1/-2)", "note": "-1 is never the stable charge.", "HSE06": 1.13, "DD-r²SCAN": 1.6, "HISS": 1.71, "r²SCAN": 0.44}], "agreement": {"margin": 0.03, "all methods": {"on_each_member's_sign": {"disagree": 0}, "on_each_pair's_order": {"disagree": 0}}, "DD-r²SCAN against HSE06": {"on_each_member's_sign": {"disagree": 0}, "on_each_pair's_order": {"disagree": 0}, "mean_difference": 0.305, "mean_absolute_difference_as_percent_of_the_mean_size": 21.6, "mean_absolute_difference_in_changes_between_members_as_percent_of_their_mean_size": 57.9}, "HISS against HSE06": {"on_each_member's_sign": {"disagree": 0}, "on_each_pair's_order": {"disagree": 0}, "mean_difference": 0.54, "mean_absolute_difference_as_percent_of_the_mean_size": 38.2, "mean_absolute_difference_in_changes_between_members_as_percent_of_their_mean_size": 14.0}, "r²SCAN against HSE06": {"on_each_member's_sign": {"disagree": 0}, "on_each_pair's_order": {"disagree": 0}, "mean_difference": -0.87, "mean_absolute_difference_as_percent_of_the_mean_size": 61.5, "mean_absolute_difference_in_changes_between_members_as_percent_of_their_mean_size": 63.2}}}, {"quantity": "the mean of the two charges' relaxation energies, in eV", "methods_and_checks": ["DFT, in supercells of 120 to 224 sites, with the screened hybrid HSE06, r²SCAN with 1/ε∞ of exact exchange (DD-r²SCAN), the middle-range hybrid HISS and plain r²SCAN. Each has its own band edges and its own curves, along the line between the two charges' minima. A small v is a vacancy. These missed their lab check: 20 in HSE06, mostly in GaN, were too large by 0.17 eV on average (53% of their mean), as an offset and not a factor, though changes within a host were good to 28%."], "members": [{"member": "(0/-1)", "note": "-1 is never the stable charge. Its own record has further notes. Its 0 is a form that was reached from a neighbouring charge, 0.53 eV (9% of the gap) under the search's, and other members may have such a form uncounted. HSE06's, DD-r²SCAN's, HISS's and r²SCAN's rest on an extended curve.", "HSE06": 3.65, "DD-r²SCAN": 3.76, "HISS": 4.27}, {"member": "(-1/-2)", "note": "-1 is never the stable charge. HSE06's and r²SCAN's rest on an extended curve.", "HSE06": 1.31, "DD-r²SCAN": 1.4, "HISS": 1.53}]}, {"quantity": "the classical barrier to capturing an electron, in eV, where the level is in the gap and the curves give one under 2.5", "methods_and_checks": ["DFT, in supercells of 120 to 224 sites, with the screened hybrid HSE06, r²SCAN with 1/ε∞ of exact exchange (DD-r²SCAN), the middle-range hybrid HISS and plain r²SCAN. Each has its own band edges and its own curves, along the line between the two charges' minima. A small v is a vacancy. These missed their lab check: half of 16 in HSE06 were 0.12 to 2.3 eV where the measured activation energy is under 0.09, so a high one doesn't show that the real capture is slow."], "members": [{"member": "(0/-1)", "note": "-1 is never the stable charge. Its own record has further notes. Its 0 is a form that was reached from a neighbouring charge, 0.53 eV (9% of the gap) under the search's, and other members may have such a form uncounted. HSE06's, DD-r²SCAN's, HISS's and r²SCAN's rest on an extended curve.", "HSE06": 0.0, "DD-r²SCAN": 0.01, "HISS": 0.0, "r²SCAN": 0.01}, {"member": "(-1/-2)", "note": "-1 is never the stable charge."}]}, {"quantity": "the classical barrier to capturing a hole, in eV, where the level is in the gap and the curves give one under 2.5", "methods_and_checks": ["DFT, in supercells of 120 to 224 sites, with the screened hybrid HSE06, r²SCAN with 1/ε∞ of exact exchange (DD-r²SCAN), the middle-range hybrid HISS and plain r²SCAN. Each has its own band edges and its own curves, along the line between the two charges' minima. A small v is a vacancy. These missed their lab check: half of 16 in HSE06 were 0.12 to 2.3 eV where the measured activation energy is under 0.09, so a high one doesn't show that the real capture is slow."], "members": [{"member": "(0/-1)", "note": "-1 is never the stable charge. Its own record has further notes. Its 0 is a form that was reached from a neighbouring charge, 0.53 eV (9% of the gap) under the search's, and other members may have such a form uncounted."}, {"member": "(-1/-2)", "note": "-1 is never the stable charge. HSE06's, DD-r²SCAN's, HISS's and r²SCAN's rest on an extended curve.", "HSE06": 0.0, "DD-r²SCAN": 0.01, "HISS": 0.01, "r²SCAN": 0.05}]}]}